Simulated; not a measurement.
{"what": "The passage of one Ni atom through monolayer 1H-MoS₂ with one S vacancy in the upper face, at 6% biaxial tension.", "series": ["Metals through monolayer 1H-MoS₂ with one S vacancy in the upper face, at 6% biaxial tension (the metal changes)", "Ni through monolayer 1H-MoS₂ with one S vacancy in the upper face, under biaxial tension (the strain changes)"], "method": "Plane-wave PAW DFT in our DFT code, with a smooth cutoff about 480 eV, Gaussian smearing of 0.01 eV, a dipole correction and a search for lower electronic states at each minimum and top. Structures, and every value that names no other method, are from r²SCAN+rVV10 on Γ alone, at its own lattice constant. The values of HSE06+rVV10, rev-vdW-DF2, RPBE are single points at those structures, and not their own minima or saddles. HSE06's rVV10 has our DFT code's own fitted damping. RPBE has no dispersion. Each value under energies includes the change that r²SCAN+rVV10 gave on a Γ-centred 3×3 k-mesh. The periodic cell is neutral, with one guest, and the sheet free-standing, with no substrate, metal film or field. Energies are static, with no zero-point or thermal terms, and with collinear spin and no spin–orbit coupling.", "search": "The learned potential PET-MAD-S 1.6 proposed the structures: it dropped the atom on up to ten spots of each face (or of one, where they're alike) and put it at 16 random places in the sheet, all within 2.5 Å of the defect's middle, and relaxed 15 ways through, of which 2 had their minima relaxed in DFT. The minima and tops given here were then relaxed in r²SCAN+rVV10, with every atom free and the cell fixed, the tops by a climbing elastic band. The atom was also dropped into the widest channel, and straight over the potential's best landing, in r²SCAN+rVV10 itself. The path is the lowest over all those hops, which may be joined through copies by symmetry. Hops that looked far lower than the highest weren't climbed. No search was made for a path on which one of the sheet's atoms goes on in the guest's place, so a lower route may exist. Bands were split at their relaxed dips, which then count as stops.", "lab_check": "The barriers are unchecked, as we found no measured one for a metal's passage through a known opening. Against related measurements, mostly on supported sheets or bulk crystals, r²SCAN+rVV10 missed two of our marks. Taking a top under the free atom's energy plus 0.3 eV as passable, it gave 4 of 5 reported outcomes (3 of them inferred with DFT's help), but not the only one that was blocked, Au at bilayer silica. For K on graphene it gave a binding 46% (0.46 eV) stronger, and a height just over 7% lower, than those on graphite, against marks of 25% and 7%. It met our marks on 6 bond lengths in graphene's holes (1.2% off on average; 4 are EXAFS fits of N-doped carbon powders) and on adatoms' sites and magnetism (5 of 6 right, but not Co's site).", "known_errors": "The search can miss a lower path or minimum. A second one, with other random starts and twice the effort, moved 5 of 58 random cases' barriers by over 0.1 eV: one down by 0.4 eV (53%), and four up by 8 to 14%. Another learned potential led DFT to a barrier over 0.1 eV lower in 2 of 27 (by 4 to 5%), and to such a deeper minimum in 1 of 28 (by 7% of its binding). Cells about twice as large moved 10 barriers by 0.05 eV on average (1.5% of their mean, but 45% of the smallest), and their binding energies by up to 7%, though the cases that depend most on the k-mesh weren't among them. In 4 cases VASP, on the same structures, differed by up to 0.02 eV in the barrier (at most 8%) and up to 0.13 eV in the binding energy (29% of that one).", "definitions": "A minimum counts if the guest has pulled none of the sheet's atoms from its place and lies within 3.3 Å of the defect's axis, or else only where no other was found. A landing is the lowest such one that an atom dropped from that side relaxed into, which can lie within the sheet, or at which the proposed paths stopped at over 2.1 Å from the middle on that side, if the way from there has the same top. A barrier is the path's top over that landing, so it leaves out the energy to get away again afterwards. The binding energy is the free atom's and the empty sheet's, less that of the deepest minimum that counts, which needn't lie on the path. A height is over the sheet's middle plane, as that lies about the atom. The solid metal is fcc Ni. Where the atom slides on from such a landing, over humps of under 0.1 eV, to a minimum that still lies over 0.2 Å on its side, that is the landing instead.", "empty_sheet": {"cell": "Mo27S53", "unstrained_lattice_constant_A": 3.172, "faces_are_alike": false, "widest_straight_channel_radius_to_the_nuclei_A": 1.95, "cell_moment_muB": {"r²SCAN+rVV10": 2.0, "HSE06+rVV10": 2.0, "rev-vdW-DF2": 2.0, "RPBE": 2.0}, "highest_filled_and_lowest_empty_level_from_the_upper_vacuum_eV": {"r²SCAN+rVV10": [-5.76, -5.29], "HSE06+rVV10": [-6.08, -5.24]}, "about": "This is the lowest form that was found from starts near the plain cut. One whose atoms have hopped to other sites could be lower.", "largest_move_as_the_opening_relaxed_A": 0.72}, "free_atom_moment_muB": {"r²SCAN+rVV10": 2.0, "HSE06+rVV10": 2.0, "rev-vdW-DF2": 2.0, "RPBE": 2.0}, "outcome": "From below the atom can stop at a height of -1.5 Å, but a way that never rises more than 0.1 eV above that leads on to a minimum that is 0.18 eV lower, in r²SCAN+rVV10 on the coarser k-mesh. So that minimum is taken as the landing. In r²SCAN+rVV10 the cell's moment is 0 μB at the upper landing and 2 at the top, so the barrier assumes that the spin changes freely on the way.", "energies": {"barrier_from_above_eV": {"r²SCAN+rVV10": 0.7, "HSE06+rVV10": 0.13, "rev-vdW-DF2": 1.24, "RPBE": 1.5}, "barrier_from_below_eV": {"r²SCAN+rVV10": 0.58, "HSE06+rVV10": 0.16, "rev-vdW-DF2": 0.67, "RPBE": 0.8}, "binding_energy_eV": {"r²SCAN+rVV10": 4.32, "HSE06+rVV10": 3.38, "rev-vdW-DF2": 4.94, "RPBE": 4.16}, "top_over_the_free_atom_eV": {"r²SCAN+rVV10": -3.62, "HSE06+rVV10": -3.26, "rev-vdW-DF2": -3.7, "RPBE": -2.66}, "deepest_minimum_over_the_solid_metal_eV": {"r²SCAN+rVV10": 0.53}, "top_over_the_solid_metal_eV": {"r²SCAN+rVV10": 1.23}, "deepest_minimum_over_an_adatom_on_the_perfect_sheet_eV": {"r²SCAN+rVV10": -0.75, "HSE06+rVV10": -0.8, "rev-vdW-DF2": -1.25, "RPBE": -1.3}, "top_over_an_adatom_on_the_perfect_sheet_eV": {"r²SCAN+rVV10": -0.05, "HSE06+rVV10": -0.67, "rev-vdW-DF2": -0.02, "RPBE": 0.2}}, "agreement": {"barrier_from_above": "The 4 functionals span 1.37 eV (196% of r²SCAN+rVV10's value), and agree on the sign.", "binding_energy": "The 4 functionals span 1.56 eV (36% of r²SCAN+rVV10's value), and agree on the sign.", "top_over_the_free_atom": "The 4 functionals span 1.04 eV (29% of r²SCAN+rVV10's value), and agree on the sign."}, "landing_from_above": {"height_A": 1.5, "nearest_neighbours_A": {"Mo": [2.53, 2.53, 2.53]}, "guest_hirshfeld_moment_muB": 0.33, "guest_bader_charge_e": -0.02, "largest_move_of_a_sheet_atom_A": 0.63, "cell_moment_muB": {"r²SCAN+rVV10": 0.0, "HSE06+rVV10": 0.0, "rev-vdW-DF2": 0.0, "RPBE": 0.0}, "highest_filled_and_lowest_empty_level_from_the_upper_vacuum_eV": {"r²SCAN+rVV10": [-5.67, -5.22], "HSE06+rVV10": [-5.96, -5.14]}}, "landing_from_below": {"height_A": -1.03, "nearest_neighbours_A": {"S": [2.21, 2.23, 2.23], "Mo": [2.45, 2.46, 2.58]}, "guest_hirshfeld_moment_muB": 0.07, "guest_bader_charge_e": 0.22, "largest_move_of_a_sheet_atom_A": 1.33, "cell_moment_muB": {"r²SCAN+rVV10": 2.0, "HSE06+rVV10": 2.0, "rev-vdW-DF2": 2.0, "RPBE": 2.0}, "highest_filled_and_lowest_empty_level_from_the_upper_vacuum_eV": {"r²SCAN+rVV10": [-5.8, -5.51], "HSE06+rVV10": [-6.15, -5.4]}}, "top_of_the_path": {"height_A": -0.01, "nearest_neighbours_A": {"S": [2.01, 2.31, 2.31], "Mo": [2.46, 2.49, 2.75]}, "guest_hirshfeld_moment_muB": 0.04, "guest_bader_charge_e": 0.27, "sheet_bonds_opened": ["Mo–S from 2.34 to 3.50 Å"], "sheet_bonds_made": ["Mo–S from 3.96 to 2.58 Å", "Mo–S from 3.90 to 2.58 Å"], "largest_move_of_a_sheet_atom_A": 1.26, "cell_moment_muB": {"r²SCAN+rVV10": 2.0, "HSE06+rVV10": 0.0, "rev-vdW-DF2": 2.0, "RPBE": 2.0}, "highest_filled_and_lowest_empty_level_from_the_upper_vacuum_eV": {"r²SCAN+rVV10": [-5.83, -5.44], "HSE06+rVV10": [-6.03, -5.34]}, "energy_of_bending_the_sheet_alone_eV": 1.37}, "path": {"about": "From above to below, in r²SCAN+rVV10, without the finer mesh. Energies count from the landing from above, and the images' include the smearing's entropy.", "steps": [{"minimum_eV": 0.0, "height_A": 1.5, "nearest_neighbours_A": {"Mo": [2.53, 2.53, 2.53]}}, {"hop": "climbed", "top_eV": 0.52, "images_height_A": [1.5, 1.53, 1.36, 1.05, 0.9], "images_eV": [0.0, 0.21, 0.34, 0.52, 0.08], "images_cell_moment_muB": [0.0, 0.0, 0.0, 0.0, 2.0]}, {"minimum_eV": 0.08, "height_A": 0.9, "nearest_neighbours_A": {"S": [2.21, 2.23, 2.23], "Mo": [2.46, 2.46, 2.58]}}, {"hop": "climbed", "top_eV": 0.61, "images_height_A": [0.9, 0.96, 0.86, 0.62, -0.01, -0.91, -1.05, -1.12, -1.03], "images_eV": [0.08, 0.52, 0.48, 0.57, 0.61, 0.54, 0.5, 0.45, 0.08], "images_cell_moment_muB": [2.0, 2.0, 2.0, 2.0, 2.0, 2.0, 2.0, 2.0, 2.0]}, {"minimum_eV": 0.08, "height_A": -1.03, "nearest_neighbours_A": {"S": [2.21, 2.23, 2.23], "Mo": [2.45, 2.46, 2.58]}}], "crosses_this_far_from_the_axis_A": 1.9, "higher_paths_tops_eV": [1.12]}, "structures": {"about": "Cartesian positions in Å, from r²SCAN+rVV10, of the guest and of 24 of the sheet's atoms about its way.", "cell": [[15.132, 8.737, 0.0], [-15.132, 8.737, 0.0], [0.0, 0.0, 17.0]], "empty": ["Mo 3.39 -1.95 -0.01", "Mo 1.92 1.11 -0.10", "S 3.41 0.02 1.49", "S 3.48 -0.01 -1.54", "Mo -1.92 1.11 -0.10", "S 0.00 0.00 -0.84", "Mo -3.39 3.94 0.00", "S -1.72 2.94 1.49", "S -1.73 3.02 -1.54", "Mo 0.00 3.91 -0.01", "S 1.72 2.94 1.49", "S 1.73 3.02 -1.54", "S 0.00 5.83 1.49", "S 0.00 5.84 -1.50", "Mo 3.39 3.94 0.00", "Mo -3.39 -1.95 -0.01", "S -1.69 -2.96 1.49", "S -1.75 -3.01 -1.54", "Mo 0.00 -2.22 -0.10", "S 1.69 -2.96 1.49", "S 1.75 -3.01 -1.54", "Mo -5.11 0.97 -0.01", "S -3.41 0.02 1.48", "S -3.48 -0.01 -1.54"], "landing_from_above": ["Ni 0.00 0.00 1.53", "Mo 3.34 -1.93 -0.01", "Mo 1.71 0.99 -0.04", "S 3.32 0.00 1.49", "S 3.38 0.01 -1.53", "Mo -1.71 0.99 -0.04", "S 0.00 0.00 -1.47", "Mo -3.36 3.88 0.00", "S -1.66 2.88 1.49", "S -1.70 2.92 -1.53", "Mo 0.00 3.86 -0.01", "S 1.66 2.88 1.49", "S 1.70 2.92 -1.53", "S 0.00 5.81 1.49", "S 0.00 5.82 -1.50", "Mo 3.36 3.88 0.00", "Mo -3.34 -1.93 -0.01", "S -1.66 -2.87 1.49", "S -1.68 -2.93 -1.53", "Mo 0.00 -1.98 -0.04", "S 1.66 -2.87 1.49", "S 1.68 -2.93 -1.53", "Mo -5.04 0.97 0.00", "S -3.32 0.00 1.49", "S -3.38 0.01 -1.53"], "landing_from_below": ["Ni 0.00 1.64 -1.07", "Mo 3.41 -1.96 -0.03", "Mo 2.12 1.09 0.04", "S 3.55 -0.06 1.56", "S 3.53 -0.01 -1.53", "Mo -2.12 1.09 0.04", "S 0.00 0.07 0.49", "Mo -3.41 3.94 -0.05", "S -1.74 3.03 1.45", "S -1.74 2.94 -1.61", "Mo 0.00 4.02 -0.08", "S 1.74 3.03 1.45", "S 1.74 2.94 -1.61", "S 0.00 5.88 1.48", "S 0.00 5.91 -1.55", "Mo 3.41 3.94 -0.05", "Mo -3.41 -1.96 -0.03", "S -1.73 -2.98 1.49", "S -1.72 -2.97 -1.55", "Mo 0.00 -2.22 -0.02", "S 1.73 -2.98 1.49", "S 1.72 -2.97 -1.55", "Mo -5.17 0.94 0.00", "S -3.55 -0.06 1.56", "S -3.53 -0.01 -1.53"], "top_of_the_path": ["Ni -0.53 1.85 -0.03", "Mo 3.44 -2.01 -0.02", "Mo 2.09 1.00 -0.02", "S 3.54 -0.09 1.52", "S 3.53 -0.09 -1.56", "Mo -3.02 1.72 -0.02", "S -0.03 -0.10 -0.02", "Mo -3.29 4.28 -0.02", "S -1.65 3.19 1.48", "S -1.65 3.19 -1.53", "Mo 0.06 4.23 -0.02", "S 1.68 3.01 1.47", "S 1.68 3.01 -1.50", "S 0.05 6.06 1.52", "S 0.05 6.06 -1.56", "Mo 3.36 3.91 -0.02", "Mo -3.46 -2.07 -0.02", "S -1.73 -2.99 1.49", "S -1.73 -2.99 -1.53", "Mo 0.06 -2.32 -0.02", "S 1.77 -3.03 1.51", "S 1.77 -3.03 -1.55", "Mo -5.37 0.69 -0.02", "S -3.60 -0.11 1.49", "S -3.60 -0.11 -1.53"]}, "run_times": ["relaxation with r²SCAN+rVV10 in our DFT code (3 atoms): 6 s on 8 vCPUs (AMD EPYC).", "starting structures, relaxed by the learned potential PET-MAD-S 1.6 (80 atoms): 43 s on 4 vCPUs (AMD EPYC).", "r²SCAN+rVV10 relaxations in our DFT code, with searches for lower electronic states, 28 runs (80 to 81 atoms): 249 to 1,289 s each on 16 vCPUs (AMD EPYC, Intel Xeon, Intel Xeon 6975P-C).", "a search for resting places and paths, by the learned potential PET-MAD-S 1.6 (81 atoms): 525 s on 8 vCPUs (AMD EPYC).", "r²SCAN+rVV10 climbing elastic band in our DFT code, with a search for lower electronic states at its top, 5 runs (81 atoms): 945 to 6,346 s each on 16 vCPUs (AMD EPYC, Intel Xeon).", "single points in our DFT code, with searches for lower electronic states, by r²SCAN+rVV10, rev-vdW-DF2, RPBE, 5 runs (1 to 81 atoms): 107 to 2,721 s each on 16 vCPUs (AMD EPYC, Intel Xeon).", "HSE06+rVV10 single point in our DFT code, started from r²SCAN+rVV10's, with searches for lower electronic states, 3 runs (81 atoms): 45 to 114 s each on one H100.", "single points in our DFT code, with searches for lower electronic states, by r²SCAN+rVV10 (80 atoms): 620 s on 16 vCPUs (AMD EPYC 9755).", "HSE06+rVV10 single point in our DFT code, started from r²SCAN+rVV10's, with searches for lower electronic states, 2 runs (1 to 80 atoms): 30 to 36 s each on one H200.", "r²SCAN+rVV10 relaxation of the solid metal in our DFT code (1 atoms): 8 s on 8 vCPUs (AMD EPYC)."]}